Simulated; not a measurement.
{"formula": "AgAuSe", "space_group": "C2/m", "property": "orbital make-up of the electronic states", "method": {"name": "r²SCAN, with Löwdin's projections of the states", "program": "our DFT code", "known_error": "In our tests on 61 crystals, our DFT code and VASP agreed within 0.05 eV on a centre and 1 point on a share nine times in ten, but another choice of orbitals often changes a share by 10 to 60% of itself, and typically moves a centre by 0.1 eV, or by 0.3 for an early metal's d and 0.7 for a metal's p."}, "notes": ["Our DFT code projects the states on free atoms' orbitals, made orthogonal by Löwdin's method, and our own script averages over energy, so counts and shares are approximate.", "A shell's centre is the mean energy of the middle 80% of its filled states, over all its element's atoms, and its marks are the means around their 10% and 90% points. Its count includes its share of the bonds, so a formally empty shell has one too.", "Energies are from the Fermi level, and states are counted down to −12 eV, or −17 for Se 4p. A shell may have gaps between its marks, so its centre is a mean and needn't be a level. Weight in a distant band can pull a mark far out, and the centre too.", "Densities of states are of both spins, and are converged to about 5%, except beside narrow peaks and in dips. Those at the Fermi level are averaged over about 0.1 eV, so beside a steep edge they take in its tail.", "The rest of the states lies in shells that aren't named, such as most elements' outer s, or in no orbital, as between the atoms. Most metals' empty p shells aren't projected on, so their neighbours' counts and shares take in part of that weight.", "These states are calculated without spin–orbit coupling, which would split Au 5d and Se 4p.", "The remaining notes are on the crystal's structure and ground state.", "r²SCAN puts Cu's and Ag's filled d levels too high, so such a compound's gap is typically 0.6 to 1.1 eV too narrow, and can close."], "caution": "The crystal's structure or ground state is in some doubt; see the notes after the results.", "values": {"filled_shells": {"Ag 4d": {"electrons_per_atom": 9.9, "centre_eV": -4.06, "lower_mark_eV": -5.4, "upper_mark_eV": -2.6}, "Au 5d": {"electrons_per_atom": 9.6, "centre_eV": -3.94, "lower_mark_eV": -5.7, "upper_mark_eV": -2.3}, "Se 4p": {"electrons_per_atom": 4.6, "centre_eV": -3.15, "lower_mark_eV": -6.0, "upper_mark_eV": -0.8}}, "states_at_the_fermi_level_per_eV_per_atom": 0.064, "mean_states_per_eV_per_atom_in_ranges_from_the_fermi_level": {"−1.5 to 0 eV": 0.45, "−0.3 to 0 eV": 0.12, "0 to 0.3 eV": 0.045, "0 to 1.5 eV": 0.083}, "shares_at_the_fermi_level_percent": {"Se 4p": 53, "Au 5d": 12, "Ag 4d": 11, "the rest": 25}, "states_at_the_fermi_level_per_eV_per_atom_of_its_element": {"Ag 4d": 0.021, "Au 5d": 0.022, "Se 4p": 0.1}}, "structure": {"cell": {"a": 7.725, "b": 6.711, "c": 5.434, "beta": 101.01}, "sites": [["Ag", "4i", 0.0539, 0, 0.2668], ["Au", "4e", 0.25, 0.25, 0], ["Se", "4i", 0.3005, 0, 0.6901]], "relaxed_in": "r²SCAN", "starting_structure": "a calculated one from the Alexandria database"}, "ground_state": {"method": "r²SCAN", "program": "our DFT code", "energy_above_hull_meV_per_atom": 7, "magnetic_order": "none"}, "notes_on_the_results": {"notes": ["Within 1.5 eV of the Fermi level the density of states, per eV and atom and averaged over about 0.1 eV, is highest (0.83) at the lower end of that range. Within 1.5 eV of the Fermi level it is lowest (0.042) at +0.15 eV.", "The remaining notes are on the crystal's structure and ground state.", "Learned potentials relaxed some other structures of this formula and put them higher, and DFT didn't calculate them, so one may still be lower."]}, "run_times": {"this_property": ["Our DFT code, r²SCAN single point with density of states (6 atoms, 7×7×7 k-mesh, 2,028-point k-mesh for the density of states): 26 s on 16 vCPUs (AMD EPYC)."]}}